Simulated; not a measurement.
{"formula": "GaSb2O6", "space_group": "P4_2/mnm", "property": "band gap", "method": {"name": "HSE06, without phonons or spin–orbit coupling, but for the values that name the coupling", "program": "dft", "known_error": "In our tests HSE06 closed several narrow gaps, of up to 0.3 eV, and an optical one of 0.75 eV. A zero can also be false where the real crystal has a lower symmetry."}, "notes": ["The calculation keeps the crystal's symmetry, so it could miss a gap that needs orbitals or charges to order, or atoms to pair."], "caution": "The crystal's structure or ground state is in some doubt; see the notes after the results.", "structure": {"cell": {"a": 4.715, "c": 9.469}, "sites": [["Ga", "2a", 0, 0, 0], ["Sb", "4e", 0, 0, 0.3329], ["O", "4f", 0.3026, 0.3026, 0], ["O", "8j", 0.3077, 0.3077, 0.336]], "relaxed_in": "r²SCAN", "starting_structure": "a calculated one from the Alexandria database"}, "values": {"band_gap_eV": 0.0, "band_gap_with_spin_orbit_eV": 0.0}, "ground_state": {"method": "r²SCAN", "program": "dft", "energy_above_hull_meV_per_atom": 117, "band_gap_eV": 0.0, "band_gap_with_spin_orbit_eV": 0.0, "magnetic_order": "none"}, "notes_on_the_results": {"notes": ["When HSE06 is made self-consistent with spin–orbit coupling, there is still no gap.", "The remaining notes are on the crystal's structure and ground state.", "By the formula's charges, its Sb has a partly filled s shell, so in the real crystal those ions may split into two valences and open a gap. In our tests BaBiO₃, SrBiO₃ and BiO₂ were metals with one Bi site, but had gaps in lower forms with two."]}, "run_times": {"this_property": ["HSE06 single point with band energies (18 atoms, 64 k-points, bands at 3 k-points): 20 s on 16 vCPUs (AMD EPYC).", "r²SCAN+SOC single point with band energies (18 atoms, 128 k-points, with a search for the band edges over many further k-points): 21 s on 16 vCPUs (Intel Xeon).", "HSE06+SOC single point (18 atoms, 64 k-points): 2.9 min on 16 vCPUs (AMD EPYC).", "Together these used 57 vCPU-minutes."]}}